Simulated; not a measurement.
{"fragment": "CH3", "formula": "CH3", "covered_by": "Me-amd*, 5 in the cell, or 2.5 a nm²", "abbreviations": {"Me-amd": "N,N'-dimethylacetamidinate, C4H9N2"}, "face": "Al₃Sc(111)", "about": "Part of a network of reactions for the thermal atomic layer deposition of Al3Sc on itself. The slab was cut from the crystal at rev-vdW-DF2's lattice (a = 4.094 Å), and is 7.3 Å thick, with its lowest 50% of atoms held and Al and Sc outermost. In rev-vdW-DF2 it had the lowest surface energy of 9 endings of 5 low-index faces that aren't polar, each in its smallest cell, at chemical potentials midway between those of the film's equilibria with its two neighbouring solids. In rev-vdW-DF2's tests of this slab with Cl, CO and an adatom, a finer k-mesh than the energies' moved an energy of adsorption by up to 0.03 eV (2.3%), a wider cell (where the site was the same) by 0.04 eV (2.8%), and more held layers by 0.11 eV (7.6%), where the percentages are of those energies' mean size.", "method": "Plane-wave PAW DFT in our DFT code. rev-vdW-DF2 made the structures and vibrations, from starts that learned potentials proposed, and r²SCAN+rVV10, optB88-vdW and RPBE are single points on those structures. optB88-vdW is close kin to rev-vdW-DF2, so their agreement shows little. RPBE has no dispersion, so it binds large fragments too weakly, to the slab and to each other. A star marks what is adsorbed. Energies are electronic, with no zero-point energy unless they say so. PET-MAD ran with D3 dispersion. The slab is Al84Sc28, with its lowest 56 atoms held, in a cell of 2.03 nm² by 25 Å, with a dipole correction. Its k-mesh is 2×2 shifted for structures and 2×2 shifted for energies, which are extrapolated from a Gaussian smearing of 0.2 eV. Each energy had a search for lower electronic states. rev-vdW-DF2's also tested for a magnet, and the other methods have spin only where it found one. In a bond or a structure the slab's atoms are marked (s) and the layer's (l), and z is from the slab's highest atom under the layer alone. Atoms count as bonded within 1.22 times the sum of their covalent radii plus 0.1 Å, and hollows of different stacking aren't told apart. Wavenumbers are with the slab held still, so by the reduced mass the stretch of a bond to one of its atoms is too low, by up to about half where that atom is much the lighter. The layer is held still too, so the stretch of a heavy atom's bond to one of its light atoms can be several times too low. The layer's copies are spectators, and whatever the equation names is added to them. Every structure has that same count, which stay whole on the slab but are arranged anew, and its energy is taken against the layer alone, as its own search arranged it, which needn't be the lowest way. What is added can squeeze the spectators into the rest of a small cell, which can cost more than on a wide face at this coverage. Only a metal atom that is added, bare or in a complex, may bond to spectators, and not if one of its ligands is their like. Any other bond to one counts as another species, and so as another step. Whether such a layer would form, or last at a process's temperature, isn't tested here.", "the_layer_alone_in_rev-vdW-DF2": {"copies_by_their_bonds": {"N to 1 Al; N to 1 Sc": 2, "C to 1 Al and 1 Sc; N to 1 Al and 1 Sc (×2)": 2, "C to 1 Sc; N to 1 Al and 1 Sc (×2)": 1}}, "known_errors": ["Against 9 binding energies of H, O and small molecules on Ru, Rh and Ir, derived from measurements, the mean absolute error was 0.33 eV (29% of the mean size) in rev-vdW-DF2, 0.49 (43%) in r²SCAN+rVV10, 0.33 (29%) in optB88-vdW and 0.29 (25%) in RPBE. In rev-vdW-DF2, all of them were too strong. RPBE's error is mostly that of NH₃ and two alkanes, which it binds too weakly or not at all. In rev-vdW-DF2, 7 differences between them of over 0.2 eV (0.61 on average) were 25% off, and 100% had the right sign. So rev-vdW-DF2 missed our pass mark (0.2 eV and 25%, with differences under 50% off and 85% right in sign). Trends between faces are barely tested. No measured case had a halogen, a precursor or a large ligand, or was on Mo or a compound.", "That check is of clean faces. Among spectators only two values were checked, water's binding among O on Ru and CO's barrier to burning among O on Rh (with 0.44 of a layer, against the measured 0.5), and the mean absolute error was 0.18 eV (20% of the mean size) in rev-vdW-DF2, 0.33 (37%) in r²SCAN+rVV10, 0.18 (21%) in optB88-vdW and 0.27 (30%) in RPBE. These are too few for a pass.", "A lower arrangement may exist. A fragment that is no step's reactant has seldom had such a start.", "Of 161 random states and tops on covered faces, a search twice as long from another seed found one lower by over 0.1 eV for 29 (18%), by 1.12 eV at most, and only a higher one for 25. It found one for 1 of the 2 that had none.", "In 14 random cases with no spin in the narrower cells, VASP's r²SCAN+rVV10 gave the saddles' heights over their two ends within 0.008 eV of this program's on average (1.0% of their mean size), and 0.04 eV at worst."], "search": "The learned potential PET-MAD relaxed 70 starts, and then 32 changes to the lowest. Some were set aside, as a spectator broke up (19 starts). Another learned potential relaxed the lowest again. DFT relaxed 4 of the proposed structures.", "reaction": "CH3(g) → CH3*", "its_energy_eV": {"covered": {"rev-vdW-DF2": -1.99, "r²SCAN+rVV10": -1.84, "optB88-vdW": -2.0, "RPBE": -1.32, "range": "0.68 eV, 38% of their mean size (0.16 eV without RPBE)", "signs": "agree"}, "clean": {"rev-vdW-DF2": -2.17, "r²SCAN+rVV10": -2.07, "optB88-vdW": -2.15, "RPBE": -1.66}}, "rise_from_the_clean_face_eV": {"rev-vdW-DF2": 0.18, "r²SCAN+rVV10": 0.22, "optB88-vdW": 0.15, "RPBE": 0.33, "range": "0.18 eV, 82% of their mean size (0.07 eV without RPBE)", "signs": "agree"}, "in_rev-vdW-DF2": {"bonded": "C to 1 Al and 1 Sc; H to 1 Sc", "bonded_on_the_clean_face": "C to 1 Al and 1 Sc; H to 1 Sc", "bonds_to_the_slab_Å": {"C1–Al(s)": [2.11], "C1–Sc(s)": [2.63], "H4–Sc(s)": [2.25]}, "own_bonds_Å": {"C1–H2": 1.1, "C1–H3": 1.1, "C1–H4": 1.11}, "bader_charge_e": -0.78, "bader_charges_e": {"C1": -0.7, "H2": -0.01, "H3": 0.0, "H4": -0.07}, "work_function_eV": {"the_layer_alone": 2.73, "with_it": 2.73}, "wavenumbers_cm-1": "118 186 221 382 615 643 1207 1314 1413 2819 2930 2975", "to_the_nearest_spectators_Å": ["H2–H(l) 2.01", "H4–H(l) 2.10", "H3–N(l) 2.55"], "structure_Å": "C1 0.00 0.00 1.56; H2 -0.03 -0.87 2.23; H3 -0.69 0.76 1.96; H4 1.01 0.45 1.71; Sc(s) 1.68 0.35 -0.44; Al(s) -0.90 -0.74 -0.19; H(l) 0.10 -2.88 2.23; H(l) 3.03 0.10 2.18; N(l) -3.20 1.23 1.91"}, "notes": ["Some of the clean face's values are from a cell of another width."], "run_times": ["a search for a fragment's layers with the learned potential PET-MAD (247 atoms): 7,625 s on 16 vCPUs (AMD EPYC).", "anneals by molecular dynamics, and relaxations with a learned potential, and not DFT (187 atoms): 129 s on one shared H100.", "relaxations with a learned potential, and not DFT, 2 runs (187 to 191 atoms): 1 to 2 s each on one shared H100.", "rev-vdW-DF2 relaxation of a slab in our DFT code, 9 runs (187 to 191 atoms): 153 to 994 s each on 16 vCPUs (AMD EPYC, Intel Xeon).", "rev-vdW-DF2 single point on a slab in our DFT code, with a search for lower electronic states, 4 runs (187 to 191 atoms): 49 to 371 s each on 16 vCPUs (AMD EPYC, Intel Xeon).", "a search for a fragment's poses with the learned potential PET-MAD (116 atoms): 140 s on 16 vCPUs (AMD EPYC).", "a search for a fragment's poses among spectators with the learned potential PET-MAD (191 atoms): 871 s on 16 vCPUs (AMD EPYC).", "r²SCAN+rVV10 single point on a slab in our DFT code, with a search for lower electronic states, 2 runs (187 to 191 atoms): 115 to 136 s each on 16 vCPUs (AMD EPYC).", "optB88-vdW single point on a slab in our DFT code, with a search for lower electronic states, 2 runs (187 to 191 atoms): 52 to 100 s each on 16 vCPUs (AMD EPYC).", "RPBE single point on a slab in our DFT code, with a search for lower electronic states, 2 runs (187 to 191 atoms): 36 to 47 s each on 16 vCPUs (AMD EPYC, Intel Xeon).", "rev-vdW-DF2 force constants of an adsorbate by finite differences in our DFT code (191 atoms): 543 s on 16 vCPUs (AMD EPYC)."]}